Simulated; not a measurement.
{"series": "A free film of polar orthorhombic (Pca2₁) Hf0.5Zr0.5O2 with (001) faces, 4 layers of cations thick, at its crystal's own lattice, with 2 × (H2O taken up) on each face of the cell", "what_changes": "what cancels the polarisation's bound charge", "about": "These values are gathered from the members' own records, and the series may have further members that aren't given here. A pair of members is compared in the methods that have both. The methods disagree on it if two put it in opposite orders, each by more than any stated margin, and it's otherwise too close to tell if one is within that margin. Signs are counted likewise. A percentage is null where the mean size is within the margin. Agreement between methods doesn't show that they're right.", "quantities": [{"quantity": "the film's energy over the compound's usual crystal, against free H2O at 0 K, in meV per cation", "methods_and_checks": [{"for": ["nothing"], "about": "Single points, in VASP unless another code is named, on r²SCAN+rVV10 structures that the learned potential PET-MAD searched, at 0 K with static nuclei. One-shot HSE06 is HSE06's energy and levels on r²SCAN+rVV10's orbitals, without self-consistency. r²SCAN+rVV10's adsorption energies of water, with no vibrations, against 10 heats measured on oxides' powders: 39% off on average (our mark is 25%), and 10 are too large in size; the changes between them are 59% off (mark 50%), and 26 of 33 go the right way. This missed our marks. r²SCAN+rVV10's adsorption energies of water and ammonia, with no vibrations, against 6 from thermal desorption off single faces of TiO2 and MgO: 24% off on average (our mark is 25%), and 5 are too large in size; the changes between them are 40% off (mark 50%), and 6 of 6 go the right way. This met our marks. r²SCAN+rVV10's surface energies with water, against 7 measured on powders: 62% off on average (our mark is 25%), and 0 are too large in size; the changes between them are 92% off (mark 50%), and 13 of 17 go the right way. This missed our marks. A search with twice the effort, from another seed, found a lower form, by over 0.02 J/m², in 3 of 34 films with an ending or moved ions that keep their phase. The largest gain was 0.09 J/m², or 8% of their mean surface energy. The records give the forms so found, but a film with no such start may have missed as much."}, {"for": ["1 × (H⁺ taken off on the polarisation's positive face and H⁺ added on its negative one)"], "about": "Single points, in VASP unless another code is named, on r²SCAN+rVV10 structures that the learned potential PET-MAD searched, at 0 K with static nuclei. One-shot HSE06 is HSE06's energy and levels on r²SCAN+rVV10's orbitals, without self-consistency. It hasn't been checked against measurements. A search with twice the effort, from another seed, found a lower form, by over 0.02 J/m², in 3 of 34 films with an ending or moved ions that keep their phase. The largest gain was 0.09 J/m², or 8% of their mean surface energy. The records give the forms so found, but a film with no such start may have missed as much."}], "members": [{"member": "nothing", "note": "A film that we count as having left this phase is 0.18 J/m² lower in r²SCAN+rVV10. Its faces have over 11 μC/cm² of uncancelled charge. Any faces with which it leaves its phase are passed over, so its faces needn't be those that it has at other thicknesses.", "r²SCAN+rVV10": 53.4, "r²SCAN": 48.6, "PBEsol": 37.5, "LDA": -107.4, "one-shot HSE06": 105.0, "HSE06": 102.8}, {"member": "1 × (H⁺ taken off on the polarisation's positive face and H⁺ added on its negative one)", "r²SCAN+rVV10": -40.5, "r²SCAN": -40.7, "PBEsol": -65.0, "LDA": -210.3, "one-shot HSE06": 23.7, "HSE06": 22.1}], "agreement": {"margin": 3.0, "all methods": {"on_each_member's_sign": {"agree": 0, "disagree": 2}, "on_each_pair's_order": {"agree": 1, "disagree": 0}}, "r²SCAN against r²SCAN+rVV10": {"on_each_member's_sign": {"agree": 2, "disagree": 0}, "on_each_pair's_order": {"agree": 1, "disagree": 0}, "mean_difference": -2.5, "mean_absolute_difference_as_percent_of_the_mean_size": 5.3, "mean_absolute_difference_in_changes_between_members_as_percent_of_their_mean_size": 4.9}, "PBEsol against r²SCAN+rVV10": {"on_each_member's_sign": {"agree": 2, "disagree": 0}, "on_each_pair's_order": {"agree": 1, "disagree": 0}, "mean_difference": -20.2, "mean_absolute_difference_as_percent_of_the_mean_size": 43.0, "mean_absolute_difference_in_changes_between_members_as_percent_of_their_mean_size": 9.2}, "LDA against r²SCAN+rVV10": {"on_each_member's_sign": {"agree": 1, "disagree": 1}, "on_each_pair's_order": {"agree": 1, "disagree": 0}, "mean_difference": -165.0, "mean_absolute_difference_as_percent_of_the_mean_size": 352.1, "mean_absolute_difference_in_changes_between_members_as_percent_of_their_mean_size": 9.6}, "one-shot HSE06 against r²SCAN+rVV10": {"on_each_member's_sign": {"agree": 1, "disagree": 1}, "on_each_pair's_order": {"agree": 1, "disagree": 0}, "mean_difference": 57.9, "mean_absolute_difference_as_percent_of_the_mean_size": 123.3, "mean_absolute_difference_in_changes_between_members_as_percent_of_their_mean_size": 13.4}, "HSE06 against r²SCAN+rVV10": {"on_each_member's_sign": {"agree": 1, "disagree": 1}, "on_each_pair's_order": {"agree": 1, "disagree": 0}, "mean_difference": 56.0, "mean_absolute_difference_as_percent_of_the_mean_size": 119.3, "mean_absolute_difference_in_changes_between_members_as_percent_of_their_mean_size": 14.1}}}, {"quantity": "the film's gap, in eV", "methods_and_checks": ["Single points, in VASP unless another code is named, on r²SCAN+rVV10 structures that the learned potential PET-MAD searched, at 0 K with static nuclei. One-shot HSE06 is HSE06's energy and levels on r²SCAN+rVV10's orbitals, without self-consistency. The crystals' ionisation energies in HSE06, one-shot or self-consistent, against 9 from photoemission on oxides and GaN: 7% off on average (our mark is 10%), and 3 are too large in size; the changes between them are 71% off (mark 50%), and 24 of 27 go the right way. This missed our marks. A search with twice the effort, from another seed, found a lower form, by over 0.02 J/m², in 3 of 34 films with an ending or moved ions that keep their phase. The largest gain was 0.09 J/m², or 8% of their mean surface energy. The records give the forms so found, but a film with no such start may have missed as much. With hydrogen on the faces, the levels depend on which of several nearly tied arrangements is lowest. In 33 of our first 94 watered films with several forms, those within 0.1 eV of each other differed by over 0.5 eV in the vacuum's step, and by up to 1.9 eV, or 30% of an ionisation energy. One-shot gaps are wider than self-consistent ones by 10% in TiO2, 32% in CeO2, and within 5% of them in our other compounds that had both."], "members": [{"member": "nothing", "note": "A film that we count as having left this phase is 0.18 J/m² lower in r²SCAN+rVV10. Its faces have over 11 μC/cm² of uncancelled charge. Any faces with which it leaves its phase are passed over, so its faces needn't be those that it has at other thicknesses.", "r²SCAN+rVV10": 3.76, "one-shot HSE06": 4.79, "HSE06": 4.47}, {"member": "1 × (H⁺ taken off on the polarisation's positive face and H⁺ added on its negative one)", "r²SCAN+rVV10": 4.6, "one-shot HSE06": 5.78, "HSE06": 5.59}], "agreement": {"margin": 0.05, "all methods": {"on_each_member's_sign": {"agree": 2, "disagree": 0}, "on_each_pair's_order": {"agree": 1, "disagree": 0}}, "one-shot HSE06 against r²SCAN+rVV10": {"on_each_member's_sign": {"agree": 2, "disagree": 0}, "on_each_pair's_order": {"agree": 1, "disagree": 0}, "mean_difference": 1.11, "mean_absolute_difference_as_percent_of_the_mean_size": 26.4, "mean_absolute_difference_in_changes_between_members_as_percent_of_their_mean_size": 17.9}, "HSE06 against r²SCAN+rVV10": {"on_each_member's_sign": {"agree": 2, "disagree": 0}, "on_each_pair's_order": {"agree": 1, "disagree": 0}, "mean_difference": 0.85, "mean_absolute_difference_as_percent_of_the_mean_size": 20.3, "mean_absolute_difference_in_changes_between_members_as_percent_of_their_mean_size": 33.3}}}, {"quantity": "the vacuum's level beside the polarisation's negative face, over that beside its positive one, in eV", "methods_and_checks": ["Single points, in VASP unless another code is named, on r²SCAN+rVV10 structures that the learned potential PET-MAD searched, at 0 K with static nuclei. One-shot HSE06 is HSE06's energy and levels on r²SCAN+rVV10's orbitals, without self-consistency. It hasn't been checked against measurements. A search with twice the effort, from another seed, found a lower form, by over 0.02 J/m², in 3 of 34 films with an ending or moved ions that keep their phase. The largest gain was 0.09 J/m², or 8% of their mean surface energy. The records give the forms so found, but a film with no such start may have missed as much. With hydrogen on the faces, the levels depend on which of several nearly tied arrangements is lowest. In 33 of our first 94 watered films with several forms, those within 0.1 eV of each other differed by over 0.5 eV in the vacuum's step, and by up to 1.9 eV, or 30% of an ionisation energy."], "members": [{"member": "nothing", "note": "A film that we count as having left this phase is 0.18 J/m² lower in r²SCAN+rVV10. Its faces have over 11 μC/cm² of uncancelled charge. Any faces with which it leaves its phase are passed over, so its faces needn't be those that it has at other thicknesses.", "r²SCAN+rVV10": 0.57, "r²SCAN": 0.57, "PBEsol": 0.44, "LDA": 0.46}, {"member": "1 × (H⁺ taken off on the polarisation's positive face and H⁺ added on its negative one)", "r²SCAN+rVV10": -0.41, "r²SCAN": -0.41, "PBEsol": -0.38, "LDA": -0.38}], "agreement": {"margin": 0.05, "all methods": {"on_each_member's_sign": {"agree": 2, "disagree": 0}, "on_each_pair's_order": {"agree": 1, "disagree": 0}}, "r²SCAN against r²SCAN+rVV10": {"on_each_member's_sign": {"agree": 2, "disagree": 0}, "on_each_pair's_order": {"agree": 1, "disagree": 0}, "mean_difference": 0.0, "mean_absolute_difference_as_percent_of_the_mean_size": 0.0, "mean_absolute_difference_in_changes_between_members_as_percent_of_their_mean_size": 0.0}, "PBEsol against r²SCAN+rVV10": {"on_each_member's_sign": {"agree": 2, "disagree": 0}, "on_each_pair's_order": {"agree": 1, "disagree": 0}, "mean_difference": -0.05, "mean_absolute_difference_as_percent_of_the_mean_size": 16.3, "mean_absolute_difference_in_changes_between_members_as_percent_of_their_mean_size": 16.3}, "LDA against r²SCAN+rVV10": {"on_each_member's_sign": {"agree": 2, "disagree": 0}, "on_each_pair's_order": {"agree": 1, "disagree": 0}, "mean_difference": -0.04, "mean_absolute_difference_as_percent_of_the_mean_size": 14.3, "mean_absolute_difference_in_changes_between_members_as_percent_of_their_mean_size": 14.3}}}, {"quantity": "the polar shift in the film's middle, as a percentage of the crystal's", "methods_and_checks": ["Single points, in VASP unless another code is named, on r²SCAN+rVV10 structures that the learned potential PET-MAD searched, at 0 K with static nuclei. One-shot HSE06 is HSE06's energy and levels on r²SCAN+rVV10's orbitals, without self-consistency. It hasn't been checked against measurements. A search with twice the effort, from another seed, found a lower form, by over 0.02 J/m², in 3 of 34 films with an ending or moved ions that keep their phase. The largest gain was 0.09 J/m², or 8% of their mean surface energy. The records give the forms so found, but a film with no such start may have missed as much. With hydrogen on the faces, the levels depend on which of several nearly tied arrangements is lowest. In 33 of our first 94 watered films with several forms, those within 0.1 eV of each other differed by over 0.5 eV in the vacuum's step, and by up to 1.9 eV, or 30% of an ionisation energy."], "members": [{"member": "nothing", "note": "A film that we count as having left this phase is 0.18 J/m² lower in r²SCAN+rVV10. Its faces have over 11 μC/cm² of uncancelled charge. Any faces with which it leaves its phase are passed over, so its faces needn't be those that it has at other thicknesses.", "r²SCAN+rVV10": 28.0}, {"member": "1 × (H⁺ taken off on the polarisation's positive face and H⁺ added on its negative one)", "r²SCAN+rVV10": 106.0}]}]}